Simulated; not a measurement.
{"formula": "Sr3(PO4)2", "space_group": "Cmce", "property": "electric field gradients and quadrupole couplings", "method": {"name": "r²SCAN", "program": "dft", "known_error": "In our tests on 74 crystals, 83 quadrupole couplings of various elements lay typically 10% from the measured ones, and within 25% four times in five, though small ones can be far off."}, "notes": ["The gradients are for atoms at rest. Vzz is the tensor's principal value of largest size. A coupling is the size of eQVzz/h, for the isotope's tabulated quadrupole moment Q (Stone, IAEA, INDC(NDS)-0833, 2021). A site's number counts its element's sites in the structure's order.", "The remaining notes are on the crystal's structure and ground state.", "The gap in r²SCAN is typically 20 to 30% too narrow, by our tests."], "caution": "Some of these results are doubtful; see the notes after them.", "structure": {"cell": {"a": 16.487, "b": 11.308, "c": 8.294}, "sites": [["Sr", "8d", 0.1083, 0, 0], ["Sr", "16g", 0.1372, 0.168, 0.4524], ["P", "8e", 0.25, 0.4219, 0.25], ["P", "8f", 0, 0.2083, 0.7017], ["O", "8f", 0, 0.122, 0.5597], ["O", "8f", 0, 0.1396, 0.8644], ["O", "16g", 0.077, 0.2125, 0.1885], ["O", "16g", 0.1748, 0.0036, 0.7082], ["O", "16g", 0.2259, 0.1518, 0.8994]], "relaxed_in": "r²SCAN", "starting_structure": "a calculated one from the Open Quantum Materials Database"}, "values": {"sites": {"Sr1": {"Vzz_1e21_V_per_m2": -5.29, "asymmetry": 0.02, "isotope": "87Sr", "quadrupole_coupling_size_MHz": 39.0, "highest_NQR_line_MHz": 6.5}, "Sr2": {"Vzz_1e21_V_per_m2": 4.86, "asymmetry": 0.23, "isotope": "87Sr", "quadrupole_coupling_size_MHz": 35.8, "highest_NQR_line_MHz": 5.95}, "P1": {"Vzz_1e21_V_per_m2": 1.01, "asymmetry": 0.82}, "P2": {"Vzz_1e21_V_per_m2": -1.17, "asymmetry": 0.3}, "O1": {"Vzz_1e21_V_per_m2": 7.46, "asymmetry": 0.25, "Vzz_axis": "towards a neighbouring P", "isotope": "17O", "quadrupole_coupling_size_MHz": 4.62, "highest_NQR_line_MHz": 1.37}, "O2": {"Vzz_1e21_V_per_m2": 8.81, "asymmetry": 0.22, "Vzz_axis": "towards a neighbouring P", "isotope": "17O", "quadrupole_coupling_size_MHz": 5.45, "highest_NQR_line_MHz": 1.62}, "O3": {"Vzz_1e21_V_per_m2": 8.46, "asymmetry": 0.08, "Vzz_axis": "towards a neighbouring P", "isotope": "17O", "quadrupole_coupling_size_MHz": 5.24, "highest_NQR_line_MHz": 1.57}, "O4": {"Vzz_1e21_V_per_m2": 7.36, "asymmetry": 0.24, "Vzz_axis": "towards a neighbouring P", "isotope": "17O", "quadrupole_coupling_size_MHz": 4.56, "highest_NQR_line_MHz": 1.35}, "O5": {"Vzz_1e21_V_per_m2": 7.83, "asymmetry": 0.21, "Vzz_axis": "towards a neighbouring P", "isotope": "17O", "quadrupole_coupling_size_MHz": 4.85, "highest_NQR_line_MHz": 1.44}}}, "ground_state": {"method": "r²SCAN", "program": "dft", "energy_above_hull_meV_per_atom": 55, "magnetic_order": "none"}, "notes_on_the_results": {"notes": ["By Löwdin's projections, O2's p orbital along the axis of Vzz holds 1.55 electrons, and the two across it 1.77 each on average; O3's p orbital along the axis of Vzz holds 1.55 electrons, and the two across it 1.76 each on average; O5's p orbital along the axis of Vzz holds 1.56 electrons, and the two across it 1.76 each on average. These counts move charge from anions to cations, so they compare only between sites with like neighbours, and to about 0.03 electron. In our tests such counts followed large changes of a gradient, but not always those of about 10%.", "Where the asymmetry is near 1, Vzz's sign and axis say little.", "The remaining notes are on the crystal's structure and ground state.", "The crystal lies 55 meV per atom above another structure of this formula, a measured one (COD 1529463) in space group R-3m."]}, "run_times": {"this_property": ["r²SCAN single point with electric field gradients (52 atoms, 75 k-points): 44 s on 16 vCPUs (Intel Xeon).", "r²SCAN single point (52 atoms, 75 k-points): 54 s on 16 vCPUs (Intel Xeon).", "Together these used 26 vCPU-minutes."]}}